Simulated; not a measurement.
{"formula": "Cs2TeBr6", "space_group": "Fm-3m", "property": "relaxed structure and ground state", "method": {"name": "PBE", "program": "dft", "in_general": "The crystal is relaxed with density functional theory in a plane-wave PAW code, using PBE, a GGA functional, with spin. DFT starts from a learned potential's guess (PET-MAD or PET-OMat) where that lies near the starting structure, and from the starting structure too where the guess goes far. A few collinear magnetic orders are tried wherever a moment survives, and the relaxation keeps the starting symmetry unless such an order lowers it. All this is at 0 K, for perfectly ordered crystals, without zero-point energy, spin–orbit coupling, a Hubbard U or long-range dispersion forces."}, "structure": {"cell": {"a": 11.332}, "sites": [["Cs", "8c", 0.25, 0.25, 0.25], ["Te", "4a", 0, 0, 0], ["Br", "24e", 0.242, 0, 0]], "relaxed_in": "PBE", "starting_structure": "a measured one from the Crystallography Open Database", "before_relaxation": {"space_group": "Fm-3m", "cell": {"a": 10.873}, "sites": [["Cs", "8c", 0.25, 0.25, 0.25], ["Te", "4a", 0, 0, 0], ["Br", "24e", 0.2486, 0, 0]]}}, "values": {"volume_Å3_per_atom": 40.42, "density_g_per_cm3": 3.98, "formation_energy_eV_per_atom": -1.11, "band_gap_eV": 2.16, "least_direct_gap_eV": 2.34, "magnetic_order": "none"}, "measured": ["Measured at an unlisted temperature: a = 10.873 Å (Zeitschrift für Naturforschung B 42, 1273, 1987; COD 7222860). The relaxed volume is 13.2% larger. In the measured cell, the relaxed fractional coordinates put every atom within 0.08 Å of its measured place."], "notes_on_the_results": {"notes": ["Relaxed Cs₂TeBr₆: space group Fm-3m, 9 atoms in the primitive cell, 40.42 Å³ per atom, 3.98 g/cm³", "Neighbours: Cs has 12 Br at 4.01 Å [CsBr₁₂ cuboctahedron]. Te has 6 Br at 2.74 Å [TeBr₆ octahedron]. Br has 1 Te at 2.74 Å and 4 Cs at 4.01 Å.", "Formation energy: −1.110 eV per atom, from bcc Cs (space group Im-3m), trigonal Te (space group P3_121) and solid Br₂ (space group Cmce).", "Magnetism: no moments survive from a start with parallel spins.", "Band gap (PBE): 2.16 eV, indirect, from W to L. The least direct gap is 2.34 eV, at L."]}, "run_times": {"this_calculation": ["PBE single point (9 atoms, 3×3×3 k-mesh, spin-polarised): 6 s on 4 vCPUs (Intel Xeon).", "PBE relaxation, 2 runs (9 atoms): 17 s (5×5×5 k-mesh, 2 steps) and 36 s (3×3×3 k-mesh, 6 steps) on 4 vCPUs (Intel Xeon).", "PBE single point with band energies, 2 runs (9 atoms, 3×3×3 k-mesh): 7 s (bands at 22 k-points) and 11 s (bands at 21 k-points) on 4 vCPUs (Intel Xeon).", "Together these used 5.1 vCPU-minutes."]}}